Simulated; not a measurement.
{"formula": "Tl4Bi3SbSe8", "space_group": "R-3m", "property": "Mössbauer parameters", "of": {"nucleus": "121Sb"}, "method": {"name": "r²SCAN+rVV10", "program": "dft", "known_error": "In our tests its isomer shifts missed 16 measured ones by 0.5 mm/s on average, and its quadrupole couplings missed 83 measured ones of various elements, three of them Sb's, by 10% in the median."}, "notes": ["The parameters are for atoms at rest. Velocities are for the γ ray of 37.13 keV. The coupling is eQVzz, for the ground level's tabulated quadrupole moment Q of −543 mb (Stone, IAEA, INDC(NDS)-0833, 2021).", "The isomer shift is against InSb, from the density at the nucleus by a straight line that is fitted to the measured shifts of 16 sites. In our tests that line put InSb itself at +0.47 mm/s, and not at zero. How well it ranks similar crystals hasn't been tested.", "Spin–orbit coupling is left out, which can move the gradients at and beside Tl, Bi and Sb. In our tests it moved some heavy elements' by next to nothing, and Bi's in Bi₂Se₃ by over half.", "The remaining notes are on the crystal's structure and ground state.", "The ground state's two gaps alone don't show whether spin–orbit coupling has inverted the bands.", "Without spin–orbit coupling, the gap in r²SCAN+rVV10 of a compound of Pb, Bi or Po can be far wider than the real one, as it is in PbTe and Bi₂Te₃."], "structure": {"cell": {"a": 8.456, "c": 22.604}, "sites": [["Tl", "3a", 0, 0, 0], ["Tl", "9e", 0.5, 0, 0], ["Bi", "9d", 0.5, 0, 0.5], ["Sb", "3b", 0, 0, 0.5], ["Se", "6c", 0, 0, 0.2398], ["Se", "18h", 0.1642, 0.8358, 0.5723]], "relaxed_in": "r²SCAN+rVV10", "starting_structure": "a calculated one from the Alexandria database"}, "values": {"sites": {"Sb": {"isomer_shift_mm_per_s": -7.91, "quadrupole_coupling_mm_per_s": 0.17, "Vzz_1e21_V_per_m2": -0.38, "asymmetry": 0, "Vzz_axis": "along c"}}}, "ground_state": {"method": "r²SCAN+rVV10", "program": "dft", "energy_above_hull_meV_per_atom": 2, "magnetic_order": "none"}, "notes_on_the_results": {"notes": ["By Löwdin's projections, Sb's valence shell holds 1.95 s and 2.40 p electrons, of which the p orbital along the axis of Vzz holds 0.79 electrons, and the two across it 0.80 each on average. These counts move charge from anions to cations, so they compare only between sites with like neighbours, and to about 0.03 electron. In our tests an imbalance of under 0.2 electron followed the gradient poorly. In a few test crystals an s electron was worth about −19 mm/s of shift, and a p electron +1."]}, "run_times": {"this_property": ["r²SCAN+rVV10 single point with electric field gradients (16 atoms, 108 k-points): 14 s on 16 vCPUs (Intel Xeon).", "r²SCAN+rVV10 single point (16 atoms, 108 k-points): 20 s on 16 vCPUs (Intel Xeon).", "Together these used 9.1 vCPU-minutes."]}}